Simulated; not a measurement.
{"formula": "Ag2HgGeSe2S2", "space_group": "C2", "property": "refractive index and optical absorption", "method": {"name": "r²SCAN+rVV10 by independent particles, moved to HSE06's gap, without excitons, local fields, phonons or spin–orbit coupling", "program": "dft", "known_error": "In our tests on 54 crystals with direct gaps over 1.2 eV, it missed the refractive index measured below the gap by 3% on average, while Abbe numbers were about a quarter too high, and absorption near the edge was often only half the measured."}, "notes": ["The onsets share the error of HSE06's gap. In our tests on 80 compounds of Cu or Ag, HSE06 missed the measured gap by 0.35 eV on average, and was usually too narrow.", "The remaining notes are on the crystal's structure and ground state.", "r²SCAN+rVV10 puts Cu's and Ag's filled d levels too high, so such a compound's gap is typically 0.6 to 1.1 eV too narrow, and can close."], "caution": "Some of these results are doubtful; see the notes after them.", "values": {"refractive_index_at_long_wavelengths": 2.85, "electronic_permittivity": 8.11, "refractive_index_at_589_nm": 3.11, "refractive_index_at_589_nm_by_polarisation": {"nearly perpendicular to the ab plane": 3.05, "along b": 3.09, "at 4° from a": 3.2}, "birefringence_at_long_wavelengths": 0.051, "birefringence_at_589_nm": 0.158, "abbe_number": null, "onset_of_direct_absorption_at_1_per_μm_eV": 1.14, "onset_above_band_gap_eV": 0.06, "onset_of_direct_absorption_at_10_per_μm_eV": 2.19, "direct_absorption_at_589_nm_per_μm": 8.6, "efficiency_of_an_ideal_solar_cell_0.5_μm_thick_by_direct_absorption_percent": 30.9}, "structure": {"cell": {"a": 12.978, "b": 5.687, "c": 5.764, "beta": 115.45}, "sites": [["Ag", "4c", 0.2427, 0, 0.2915], ["Hg", "2a", 0, 0.3998, 0], ["Ge", "2b", 0, 0.9313, 0.5], ["Se", "4c", 0.1313, 0.1796, 0.829], ["S", "4c", 0.1072, 0.7241, 0.3598]], "relaxed_in": "r²SCAN+rVV10", "starting_structure": "a calculated one from the Open Quantum Materials Database"}, "ground_state": {"method": "r²SCAN+rVV10", "program": "dft", "energy_above_hull_meV_per_atom": 21, "magnetic_order": "none"}, "notes_on_the_results": {"notes": ["Every transition is moved up by 0.57 eV, which makes the least direct gap 1.08 eV, as in HSE06. That is also its band gap.", "The transition across r²SCAN+rVV10's least direct gap, at Γ, is allowed: its Kane energy 2|p|²/m is 1.48 eV, as a mean over polarisations. Another strong transition lies only 0.08 eV higher, and isn't counted.", "Some polarisation reaches 1 per μm at 1.09 eV, and at 1.36 eV all of them do, a spread of 0.27 eV. The first polarisation lies nearly perpendicular to the ab plane and the last along a, 85° apart.", "Up to 8 eV, the mean ε₂, smoothed, has a peak of 8.5 at 4.7 eV.", "Light of 589 nm lies above the direct gap, so the index there is the real part of a complex one, which we haven't tested and which can change fast with the wavelength. The mean index rises by 0.0996 from 656 to 486 nm, for an Abbe number of 21.2, which doesn't count, since the crystal absorbs at or near those wavelengths.", "Sunlight (AM1.5G) offers 44.5 mA/cm² above the band gap of 1.08 eV, of which a film 500 nm thick on a mirror, with no reflection at its front, absorbs 42.4. With only the radiative loss of a perfect absorber with that gap, a film's efficiency would be 30.9%. That is as uncertain as the absorption near the edge.", "The shift exceeds the gap that it corrects, so the strength of the absorption near the edge is uncertain. If p, d or f levels of Hg form a band edge, spin–orbit coupling mixes them, which can shrink the spread between polarisations.", "The remaining notes are on the crystal's structure and ground state.", "The crystal's relaxation moved far from the starting structure."]}, "run_times": {"this_property": ["HSE06 single point with band energies (8 atoms, 75 k-points, bands at 1 k-point): 27 s on 16 vCPUs (AMD EPYC).", "r²SCAN+rVV10 single point with independent-particle optics, 2 runs (8 atoms, 200 k-points): 51 s (1 k-point for the optics, 13 empty bands) and 13 min (36 empty bands) on 4 vCPUs (AMD EPYC).", "Together these used 63 vCPU-minutes."]}}